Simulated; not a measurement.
{"formula": "Fe6NiGe6", "space_group": "Immm", "property": "band gap", "method": {"name": "HSE06, without phonons or spin–orbit coupling", "program": "dft", "known_error": "In our tests HSE06 closed several narrow gaps, of up to 0.3 eV, and an optical one of 0.75 eV. A zero can also be false where the real crystal has a lower symmetry."}, "notes": ["The remaining notes are on the crystal's structure and ground state.", "r²SCAN puts the magnetic metals Cr, Fe and Co too low in energy beside many of their compounds, so one that has been made can seem unstable, most of all where that element is among its competing phases.", "r²SCAN can give a metal moments that are too large, or that the real one lacks, and can choose the wrong order."], "structure": {"cell": {"a": 5.014, "b": 8.05, "c": 8.641}, "sites": [["Fe", "4g", 0, 0.2583, 0], ["Fe", "8k", 0.25, 0.25, 0.25], ["Ni", "2b", 0, 0.5, 0.5], ["Ge", "4h", 0, 0.1678, 0.5], ["Ge", "4i", 0, 0, 0.155], ["Ge", "4j", 0.5, 0, 0.3158]], "relaxed_in": "r²SCAN", "starting_structure": "a calculated one from the Alexandria database"}, "values": {"band_gap_eV": 0.0}, "ground_state": {"method": "r²SCAN", "program": "dft", "energy_above_hull_meV_per_atom": 120, "band_gap_eV": 0.0, "magnetic_order": "antiferromagnetic"}, "run_times": {"this_property": ["HSE06 single point with band energies (26 atoms, 54 k-points, bands at 18 k-points, spin-polarised): 5.4 min on 32 vCPUs (Intel Xeon).", "HSE06 single point (26 atoms, 54 k-points, spin-polarised): 8.0 min on 16 vCPUs (Intel Xeon).", "Together these used 5.0 vCPU-hours."]}}